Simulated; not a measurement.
{"formula": "Ca4HfN4", "space_group": "P-1", "property": "surface energy and band edges", "of": {"face": "(0 1 -1)", "termination": "Ca, with N at 0.29 Å beneath it as cut"}, "method": {"name": "r²SCAN on a slab, with HSE06 for the band edges that are marked so", "program": "dft", "known_error": "In our tests on ten faces, ionisation energies were on average 0.4 eV off in HSE06 and 0.8 in r²SCAN, and up to 1.1 and 1.7 too low (MgO), and seven faces' affinities 0.3 and 0.4 eV off on average, and up to 0.9 and 1.2; the surface energy is untested."}, "notes": ["The band edges are the crystal's own, and leave out the face's states in the gap.", "The cut breaks 16.0 Ca–N (2.37 to 2.62 Å) bonds per nm², for the two new faces together.", "The slab is bare and stoichiometric. A learned potential (PET-OMat) chose its cut and starting positions, from which r²SCAN relaxed it, with its middle held. A reconstruction may have been missed.", "The values leave out spin–orbit coupling.", "The remaining notes are on the crystal's structure and ground state.", "The gap in r²SCAN is typically 20 to 30% too narrow, by our tests."], "caution": "Some of these results are doubtful; see the notes after them.", "values": {"surface_energy_J_per_m2": 1.07, "ionisation_energy_eV": 2.46, "electron_affinity_eV": 0.83, "ionisation_energy_hse06_eV": 2.79, "electron_affinity_hse06_eV": 0.64, "gap_at_face_eV": 1.06, "empty_surface_states_below_conduction_bottom_eV": 0.56, "tensile_surface_stress_averaged_over_directions_N_per_m": 0.8, "outer_atoms_move_out_from_slab_middle_A": {"Ca": -0.02}}, "structure": {"cell": {"a": 6.095, "b": 6.099, "c": 9.253, "alpha": 84.8, "beta": 70.78, "gamma": 68.45}, "sites": [["Ca", "2i", 0.0407, 0.2462, 0.4032], ["Ca", "2i", 0.2639, 0.2444, 0.9924], ["Ca", "2i", 0.3099, 0.7311, 0.8075], ["Ca", "2i", 0.4505, 0.2635, 0.5738], ["Hf", "2i", 0.1062, 0.7192, 0.2367], ["N", "2i", 0.0741, 0.4878, 0.802], ["N", "2i", 0.1848, 0.0155, 0.6159], ["N", "2i", 0.3029, 0.5141, 0.3779], ["N", "2i", 0.3061, 0.8459, 0.0477]], "relaxed_in": "r²SCAN", "starting_structure": "a calculated one from the Materials Project", "slab": {"atoms": 90, "thickness_A": 24.2, "surface_cell": {"a": 6.1, "b": 10.28, "gamma": 85.5}}}, "ground_state": {"method": "r²SCAN", "program": "dft", "energy_above_hull_meV_per_atom": 0, "magnetic_order": "none"}, "notes_on_the_results": {"notes": ["The lowest of the face's empty states lies only 1.40 eV under the vacuum level, and so may reach well outside the face."]}, "run_times": {"this_property": ["The learned potential PET-OMat, first guess at the structure, which DFT may not use (18 atoms): 11 s on 4 vCPUs (AMD EPYC).", "The learned potential PET-OMat, screening and relaxations of candidate slabs, 3 runs (at most 128 atoms): from 70 s (1 face) to 10 min (19 faces) on 16 vCPUs, summing to 13 min.", "r²SCAN relaxation in a fixed cell (54 atoms, 6 k-points, cell with vacuum, 6 steps): 4 s on one H100 GPU.", "r²SCAN relaxation in a fixed cell, 9 runs (cell with vacuum): from 66 s (90 atoms, 6 k-points, 5 steps) to 12 min (162 atoms, 12 k-points, 6 steps) on 16 vCPUs (Intel Xeon), summing to 46 min.", "r²SCAN single point, 2 runs: 33 s (18 atoms, 40 k-points) and 47 s (54 atoms, 8 k-points, cell with vacuum) on 4 vCPUs.", "r²SCAN single point, 13 runs: from 14 s (18 atoms, 120 k-points) to 12 min (162 atoms, 24 k-points, cell with vacuum) on 16 vCPUs (Intel Xeon), summing to 55 min.", "r²SCAN single point with band energies, 4 runs (cell with vacuum): from 2.1 min (90 atoms, 8 k-points, bands at 17 k-points) to 24 min (162 atoms, 24 k-points, bands at 14 k-points) on 16 vCPUs (Intel Xeon), summing to 49 min.", "r²SCAN single point with band energies, 2 runs (18 atoms, bands at 1 k-point): 13 s (24 k-points) and 38 s (40 k-points) on 4 vCPUs (Intel Xeon).", "HSE06 single point with band energies (18 atoms, 40 k-points, bands at 1 k-point): 31 s on 16 vCPUs (Intel Xeon).", "HSE06 single point, 3 runs (cell with vacuum): from 1.7 min (54 atoms, 4 k-points) to 20 min (108 atoms, 4 k-points) on 16 vCPUs (Intel Xeon), summing to 29 min.", "Together these used 51 vCPU-hours and 4 s of an H100.", "These runs were for 4 cuts of its faces together."]}}